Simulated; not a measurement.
{"formula": "CaLaAu4", "space_group": "I-4m2", "property": "optical response and colour of a metal", "method": {"name": "r²SCAN", "program": "dft", "known_error": "In our tests on 21 metals, its reflectance near 633 nm missed the measured one by 4 percentage points in the median, but by 19 to 28 in copper, TiN and AuAl₂, and in an earlier test by 38 in VN."}, "notes": ["The spectrum is that of independent particles, without local fields or spin–orbit coupling. The free electrons' damping isn't calculated, but taken as 0.1 eV. The transitions between bands are smeared by 0.1 eV, and their lifetimes, which would smooth peaks and dips, are left out.", "A reflectance is a flat surface's at normal incidence, and the colour is that of its mirror reflection in daylight. They and ε are means over polarisations. The film is free-standing and has that mean ε, and the sunlight is AM1.5G. The sphere is far smaller than the wavelength, and a value for a range is a mean over photon energy.", "r²SCAN puts the filled d bands of Au too high, so any transitions from them begin too low, in a true metal by some tenths of an eV. r²SCAN misplaces the f levels of La, so the transitions from or to them are unreliable.", "The lowest plasmon is taken as the first energy at which ε₁ rises through zero with an ε₂ under 2, or under 5 if that zero is sharp. The strongest peak of energy loss can lie far higher. Over 8 eV ε₁ often grazes zero, so the plasmon can be many eV wide, and another zero could have counted. Its energy hasn't been tested against measurement."], "structure": {"cell": {"a": 4.036, "c": 18.142}, "sites": [["Ca", "2a", 0, 0, 0], ["La", "2c", 0, 0.5, 0.25], ["Au", "4e", 0, 0, 0.4263], ["Au", "4f", 0, 0.5, 0.6731]], "relaxed_in": "r²SCAN", "starting_structure": "a calculated one from the Alexandria database"}, "values": {"unscreened_plasma_energy_of_free_electrons_eV": 3.56, "least_unscreened_plasma_energy_over_polarisations_eV": 3.35, "polarisation_of_plasmon_and_onset": "along c", "lowest_plasmon_eV": 10.39, "interband_onset_eV": null, "reflectance_percent": {"450 nm": 46, "550 nm": 50, "633 nm": 50, "650 nm": 52}, "permittivity_at_633_nm": {"ε1": -4.0, "ε2": 9.9}, "interband_ε2": {"0.5 eV": 98, "0.75 eV": 49, "1 eV": 27, "1.25 eV": 17, "1.5 eV": 18, "2 eV": 9.4, "3 eV": 5.8, "5 eV": 7.2}, "plasmonic_quality_−ε1/ε2_at_633_nm": 0.41, "colour_CIELAB": {"L*": 76, "a*": -3, "b*": 4, "C*": 5}, "sunlight_absorbed_by_an_opaque_piece_percent": 42, "daylight_through_a_10_nm_film_percent": 39, "width_of_hyperbolic_range_eV": 0.0, "absorption_of_a_small_sphere_in_water_um2_per_um3": {"400 to 700 nm": 28, "700 to 1350 nm": 7.1}, "mean_interband_ε2_from_800_to_2500_nm": 38}, "ground_state": {"method": "r²SCAN", "program": "dft", "energy_above_hull_meV_per_atom": 58, "magnetic_order": "none"}, "notes_on_the_results": {"notes": ["The free electrons' plasma energy is 3.56 eV (3.4 across c and 4.0 along c). The plasmon is given for light polarised along c, where the crystal conducts best. That polarisation's ε₁ first rises through zero at 0.34 eV, but with an ε₂ of 141 that is too damped to count as a plasmon. The lowest zero that is sharp, or has little loss, is the plasmon at 10.39 eV.", "Up to 8 eV, the mean ε₂ of the transitions between bands has local peaks of 96 at 0.5 eV and 9.4 at 4.6 eV. For light polarised along c, the ε₂ of the transitions between bands is already over 1 at 0.3 eV, the lowest energy that is looked at, so no onset is given. A clear window, in which it stays under 1 just above the plasmon, is looked for only where the plasmon lies under 5 eV.", "At 633 nm, by axis, ε is 0.31 + 9.1i across c and −13 + 12i along c. Depending on the polarisation, it reflects 40% across c and 72% along c, a contrast of 32 points.", "Between 0.5 and 5 eV, a small sphere of it in water absorbs with its most prominent peak at 2.88 eV, where its cross-section for each volume is 45 μm² per μm³ and ε is −2.2 + 5.1i for the polarisation that absorbs most. By 5 eV that cross-section has risen further, to 67. The sphere's plasmon needs ε₁ near −3.5 and a small ε₂.", "From 4.54 eV to 5.07 eV, ε₁ is negative for one polarisation and positive for another, and that is the widest of several such stretches. But to count as hyperbolic it has to be larger in size than ε₂ in both, and no such range is 0.05 eV wide. Within that stretch it comes nearest at 4.63 eV, where ε is 2.5 + 8.1i across c and −3.9 + 12i along c.", "The remaining notes are on the crystal's structure and ground state.", "The crystal lies 58 meV per atom above another structure of this formula, one from OQMD in space group Imm2."]}, "run_times": {"this_property": ["r²SCAN single point with independent-particle optics (6 atoms, 512 k-points, 109 bands, k·p interpolation between the k-points): 2.1 min on 4 vCPUs (Intel Xeon)."]}}